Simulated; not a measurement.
{"formula": "ZrTi4N", "space_group": "C2/c", "property": "electric field gradients and quadrupole couplings", "method": {"name": "r²SCAN", "program": "dft", "known_error": "In our tests on 74 crystals, 83 quadrupole couplings of various elements lay typically 10% from the measured ones, and within 25% four times in five, though small ones can be far off."}, "notes": ["The gradients are for atoms at rest. Vzz is the tensor's principal value of largest size. A coupling is the size of eQVzz/h, for the isotope's tabulated quadrupole moment Q (Stone, IAEA, INDC(NDS)-0833, 2021). A site's number counts its element's sites in the structure's order."], "caution": "Some of these results are doubtful; see the notes after them.", "structure": {"cell": {"a": 13.365, "b": 5.224, "c": 5.7, "beta": 105.36}, "sites": [["Zr", "4e", 0, 0.1026, 0.25], ["Ti", "8f", 0.1036, 0.4129, 0.9403], ["Ti", "8f", 0.2098, 0.0725, 0.6631], ["N", "4c", 0.25, 0.25, 0]], "relaxed_in": "r²SCAN", "starting_structure": "a calculated one from the Alexandria database"}, "values": {"sites": {"Zr": {"Vzz_1e21_V_per_m2": 5.14, "asymmetry": 0.24, "isotope": "91Zr", "quadrupole_coupling_size_MHz": 21.9, "highest_NQR_line_MHz": 6.49}, "Ti1": {"Vzz_1e21_V_per_m2": -4.62, "asymmetry": 0.5, "isotope": "49Ti", "quadrupole_coupling_size_MHz": 27.6, "highest_NQR_line_MHz": 5.76}, "Ti2": {"Vzz_1e21_V_per_m2": -6.63, "asymmetry": 0.52, "isotope": "49Ti", "quadrupole_coupling_size_MHz": 39.6, "highest_NQR_line_MHz": 8.26}, "N": {"Vzz_1e21_V_per_m2": -0.34, "asymmetry": 0.49, "Vzz_axis": "at 40° to its shortest bond (to Ti)", "isotope": "14N", "quadrupole_coupling_size_MHz": 0.169, "highest_NQR_line_MHz": 0.147}}}, "ground_state": {"method": "r²SCAN", "program": "dft", "energy_above_hull_meV_per_atom": 54, "magnetic_order": "none"}, "notes_on_the_results": {"notes": ["By Löwdin's projections, N's p orbital along the axis of Vzz holds 1.43 electrons, and the two across it 1.42 each on average. These counts move charge from anions to cations, so they compare only between sites with like neighbours, and to about 0.03 electron. In our tests an imbalance of under 0.2 electron followed the gradient poorly.", "At Zr, Ti1 and Ti2, a coarser mesh of k-points may change the gradient by up to a quarter, or by 0.04 × 10²¹ V/m² where it is small."]}, "run_times": {"this_property": ["r²SCAN single point with electric field gradients, 2 runs (12 atoms): 10 s (512 k-points) and 20 s (1,056 k-points) on 16 vCPUs (AMD EPYC).", "r²SCAN single point (12 atoms, 512 k-points): 17 s on 16 vCPUs (AMD EPYC).", "Together these used 13 vCPU-minutes."]}}